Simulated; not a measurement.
{"formula": "FeNbTe2", "space_group": "Pmna", "property": "one free layer's structure and bands, and the energy to peel it off the crystal", "method": {"name": "r²SCAN+rVV10", "program": "dft", "known_error": "Layers with moments or a Hubbard U are all but untested against measurement, and in our tests of r²SCAN+rVV10 on others its exfoliation energies lay within the wide scatter of measurements for three crystals and 35% under the one measurement for a fourth, and of gapless layers only graphene has been compared, whose work function it put 0.3 eV too low."}, "notes": ["The layer's values leave out spin–orbit coupling.", "The free layer keeps the order of spins that it has within the crystal, and no other was tried.", "r²SCAN can give a metal moments that the real one lacks, so the layer's may be false, and so may the bands that it has with them.", "The shortest contact between the crystal's layers is Te–Te.", "The layer was relaxed with about 14 Å of vacuum between its images, keeping its symmetry, and wasn't tested for distortions or unstable vibrations. Its cell is converged to about 0.3% by its stress, with any steps made between relaxations in fixed cells.", "The space group and the ground state are the bulk crystal's, as are the sizes of the errors in the later notes, though their warnings about the method hold for the layer too.", "The remaining notes are on the crystal's structure and ground state.", "A measured crystal that otherwise matches it is reported with a distortion to a lower symmetry, which the calculated one lacks.", "r²SCAN+rVV10 can give a metal moments that are too large, or that the real one lacks, and can choose the wrong order.", "r²SCAN puts the magnetic metals Cr, Fe and Co too low in energy beside many of their compounds, so this crystal's energy above the hull may be too high."], "caution": "The crystal's structure or ground state is in some doubt; see the notes after the results.", "structure": {"free_layer": {"layer_group_in_its_standard_setting": "pman", "cell": {"a": 6.334, "b": 8.018, "gamma": 90.0}, "columns": ["element", "x", "y", "height_Å", "moment_within_its_sphere_μB"], "atoms": [["Fe", 0.1353, 0.0, -0.838, 2.52], ["Fe", 0.3647, 0.5, -0.838, 2.52], ["Fe", 0.6353, 0.5, 0.838, 2.52], ["Fe", 0.8647, 0.0, 0.838, 2.52], ["Nb", 0.0, 0.2979, 0.0, -0.35], ["Nb", 0.0, 0.7021, 0.0, -0.35], ["Nb", 0.5, 0.2021, 0.0, -0.35], ["Nb", 0.5, 0.7979, 0.0, -0.35], ["Te", 0.25, 0.25, -2.338, 0.0], ["Te", 0.25, 0.75, -2.338, 0.0], ["Te", 0.743, 0.0, -1.694, 0.03], ["Te", 0.757, 0.5, -1.694, 0.03], ["Te", 0.243, 0.5, 1.694, 0.03], ["Te", 0.257, 0.0, 1.694, 0.03], ["Te", 0.75, 0.25, 2.338, 0.0], ["Te", 0.75, 0.75, 2.338, 0.0]], "relaxed_in": "r²SCAN+rVV10"}, "bulk_crystal": {"cell": {"a": 8.044, "b": 7.4, "c": 6.338}, "sites": [["Fe", "4h", 0, 0.1149, 0.1346], ["Nb", "4e", 0.2968, 0, 0], ["Te", "4g", 0.25, 0.3163, 0.25], ["Te", "4h", 0, 0.2262, 0.7428]], "relaxed_in": "r²SCAN+rVV10", "starting_structure": "a calculated one from the Materials Project"}}, "values": {"exfoliation_energy_meV_per_Å2": 24.1, "exfoliation_energy_meV_per_atom": 77, "layer_band_gap_eV": 0.0, "layer_states_at_fermi_level_per_eV_per_atom": 0.43, "layer_work_function_eV": 4.55, "layer_magnetic_order": "ferrimagnetic", "layer_net_moment_μB_per_formula_unit": 2.1, "layer_thickness_between_outermost_nuclei_Å": 4.68, "layer_strain_when_freed_percent": {"least": -0.3, "greatest": -0.1}, "layer_spacing_in_the_crystal_Å": 7.4, "shortest_contact_between_layers_Å": 3.94}, "ground_state": {"method": "r²SCAN+rVV10", "program": "dft", "energy_above_hull_meV_per_atom": 63, "magnetic_order": "ferrimagnetic", "kind_of_order_is_decided_in_this_method": false}, "notes_on_the_results": {"notes": ["The remaining notes are on the crystal's structure and ground state.", "Another structure of this formula, a measured one (COD 7132970) in space group P2_1/c, lies 13 meV per atom below the crystal.", "The magnetic order is undecided, since the lowest states are too close to rank with confidence."]}, "run_times": {"this_property": ["r²SCAN+rVV10 single point, 12 runs (16 atoms, spin-polarised): from 40 s (63 k-points, cell with vacuum) to 2.2 min (567 k-points) on 16 vCPUs (AMD EPYC), summing to 16 min.", "r²SCAN+rVV10 relaxation in a fixed cell, 4 runs (16 atoms, 63 k-points, spin-polarised, cell with vacuum, 4 steps): 42 to 59 s each on 16 vCPUs (AMD EPYC), summing to 3.2 min.", "r²SCAN+rVV10 single point with band energies (16 atoms, 63 k-points, bands at 80 k-points, spin-polarised, cell with vacuum): 90 s on 16 vCPUs (AMD EPYC).", "Together these used 5.4 vCPU-hours."]}}